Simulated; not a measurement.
{"formula": "ScNi12Sn3", "space_group": "P4/mmm", "property": "orbital make-up of the electronic states", "method": {"name": "r²SCAN, with Löwdin's projections of the states", "program": "our DFT code", "known_error": "In our tests on 61 crystals, our DFT code and VASP agreed within 0.05 eV on a centre and 1 point on a share nine times in ten, but another choice of orbitals often changes a share by 10 to 60% of itself, and typically moves a centre by 0.1 eV, or by 0.3 for an early metal's d and 0.7 for a metal's p."}, "notes": ["Our DFT code projects the states on free atoms' orbitals, made orthogonal by Löwdin's method, and our own script averages over energy, so counts and shares are approximate.", "A shell's centre is the mean energy of the middle 80% of its filled states, over all its element's atoms, and its marks are the means around their 10% and 90% points. Its count includes its share of the bonds, so a formally empty shell has one too.", "Energies are from the Fermi level, and states are counted down to −12 eV, or −17 for Sc 3d, Sn 5s and Sn 5p. A shell may have gaps between its marks, so its centre is a mean and needn't be a level. Weight in a distant band can pull a mark far out, and the centre too.", "Densities of states are of both spins, and are converged to about 5%, except beside narrow peaks and in dips. Those at the Fermi level are averaged over about 0.1 eV, so beside a steep edge they take in its tail.", "The rest of the states lies in shells that aren't named, such as most elements' outer s, or in no orbital, as between the atoms. Most metals' empty p shells aren't projected on, so their neighbours' counts and shares take in part of that weight.", "The d shell of Sc is wide enough to take in part of the neighbours' states, so its weight in the filled states and at the Fermi level can be too high.", "These states are calculated without spin–orbit coupling, which would split Sn 5p."], "caution": "The crystal's structure or ground state is in some doubt; see the notes after the results.", "structure": {"cell": {"a": 3.694, "c": 14.669}, "sites": [["Sc", "1a", 0, 0, 0], ["Ni", "1c", 0.5, 0.5, 0], ["Ni", "1d", 0.5, 0.5, 0.5], ["Ni", "2h", 0.5, 0.5, 0.2506], ["Ni", "4i", 0, 0.5, 0.1245], ["Ni", "4i", 0, 0.5, 0.3744], ["Sn", "1b", 0, 0, 0.5], ["Sn", "2g", 0, 0, 0.249]], "relaxed_in": "r²SCAN", "starting_structure": "a calculated one, made by putting other elements into a structure from the Materials Project or the Crystallography Open Database and relaxing it with the learned potential PET-OMat"}, "values": {"filled_shells": {"Sc 3d": {"electrons_per_atom": 2.1, "centre_eV": -2.5, "lower_mark_eV": -4.3, "upper_mark_eV": -0.8}, "Ni 3d": {"electrons_per_atom": 8.9, "centre_eV": -1.79, "lower_mark_eV": -3.4, "upper_mark_eV": -0.6}, "Sn 5s": {"electrons_per_atom": 1.5, "centre_eV": -8.55, "lower_mark_eV": -10.7, "upper_mark_eV": -2.9}, "Sn 5p": {"electrons_per_atom": 3.0, "centre_eV": -4.57, "lower_mark_eV": -7.1, "upper_mark_eV": -2.0}}, "states_at_the_fermi_level_per_eV_per_atom": 0.58, "mean_states_per_eV_per_atom_in_ranges_from_the_fermi_level": {"−1.5 to 0 eV": 2.18, "−0.3 to 0 eV": 0.88, "0 to 0.3 eV": 0.4, "0 to 1.5 eV": 0.44}, "shares_at_the_fermi_level_percent": {"Ni 3d": 86, "Sn 5p": 5, "Sc 3d": 1, "Sn 5s": 1, "the rest": 7}, "states_at_the_fermi_level_per_eV_per_atom_of_its_element": {"Sc 3d": 0.12, "Ni 3d": 0.66, "Sn 5s": 0.029, "Sn 5p": 0.16}}, "ground_state": {"method": "r²SCAN", "program": "our DFT code", "energy_above_hull_meV_per_atom": 23, "magnetic_order": "ferromagnetic", "kind_of_order_is_decided_in_this_method": false}, "notes_on_the_results": {"notes": ["Within 1.5 eV of the Fermi level the density of states, per eV and atom and averaged over about 0.1 eV, is highest (3.95) at −1.20 eV. It stays above half of that from −1.53 to −0.68 eV, which reaches beyond those 1.5 eV. Within 1.5 eV of the Fermi level it is lowest (0.24) at +0.30 eV.", "The remaining notes are on the crystal's structure and ground state.", "The magnetic order is undecided, since the lowest states are too close to rank with confidence. DFT often gives a metal weak moments that the real one lacks, so this one's may not be real."]}, "run_times": {"this_property": ["Our DFT code, r²SCAN single point with density of states (16 atoms, 300 k-points, 1,620-point k-mesh for the density of states, spin-polarised): 2.2 min on 16 vCPUs (Intel Xeon)."]}}